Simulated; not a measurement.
{"molecule": "MnOCl2", "what": "How dichlorooxomanganese ionises, takes up an electron and breaks into ions, in the gas", "formula": "Cl2MnO", "about": "Each species is calculated as one molecule in vacuum, in its lowest form found. Molecules are chosen to fill series, and some have never been made.", "series": ["The ions of MOCl2, in the gas", "The ions of Mn(O)X2, in the gas", "The ions of MnOClₙ, in the gas", "Ions by the loss of O from MOCl2, in the gas", "Ions by the loss of O from Mn(O)X2, in the gas", "Ions by the loss of O from MnOClₙ, in the gas", "Ions by the loss of Cl from MOCl2, in the gas", "Ions by the loss of X from Mn(O)X2, in the gas"], "method": {"program": "PySCF 2.15.1, with density fitting. Our own code converges most of its orbitals, by direct minimisation, moves the atoms, and does some of its sums in a faster order.", "structures": "Relaxed in ωB97X-D3(BJ) and def2-TZVP (def2-SVP on C and H past 12 atoms), with core potentials beyond Kr, and with diffuse s and p functions for an anion. Differences of its forces gave the harmonic vibrations. Hirshfeld's charges and spins rest on spherical, spin-restricted Hartree–Fock atoms in their ground configurations, with fractional fillings.", "search": "A neutral's shapes, conformers and spins were searched with the learned potential OrbMol-v2, and then with DFT. Each ion was relaxed in its likely spins, first in def2-SVP, from the neutral's structure, from forms that the potential proposed and, with up to 8 atoms, from stretched and bent ones. It's the lowest form that any start reached, even if its bonds changed. Other isomers weren't searched for, and may lie lower.", "energies": "Differences of single points on those structures, with all electrons and scalar relativity (X2C), in x2c-TZVPPall with diffuse s, p and d functions (on H, x2c-TZVPall with a diffuse s). Each electronic state is the lowest found in ωB97X-D3(BJ), and the other methods start from it. Open shells are unrestricted, and so is a singlet where that was found to lower it. The main method is ωB97M-V, whose VV10 term is added after convergence, and B2GP-PLYP is a double hybrid. Each species has the spin that is lowest in ωB97M-V, unless all three other functionals put another lower. PBE0, and r²SCAN more so, tend to spread a hole or an extra electron too widely, which makes such ions too stable. An anion counts only if it holds its electron, in ωB97M-V and at its own structure, since the energy of one that doesn't depends on the basis.", "CCSD(T)": "On BHandHLYP's determinant of the same state, in x2c-QZVPPall with diffuse s to f functions (on H, x2c-TZVPPall with diffuse s and p). The empty orbitals are cut to the natural ones with fillings over about 10⁻⁴, and MP2 adds the rest. The valence is correlated, with the outer core of groups 1 to 12 and the filled d shell of groups 13 and 14. It isn't extrapolated to a complete basis.", "shared_terms": "Every method's value includes the same spin–orbit shift, from two-component X2C with Boettger's screening, in a split-valence basis, with 30% exact and 70% non-collinear Slater exchange, whose spin part is scaled where a transition metal's spin would otherwise change. In tests that scaling itself lowered a state by up to 0.14 eV (2% of an ionisation energy), and which states had it isn't recorded. The shift can also miss much of a degenerate level's lowering, which matters most in small radicals of heavy metals. Adiabatic values and thresholds are for 0 K, with the same unscaled zero-point energies. Vertical ones have none. An affinity is positive where the anion lies below the neutral.", "neutrals_whose_search_was_refined_in_PBE0-D3(BJ)_in_dft": ["MnCl2"]}, "checks_against_measurements": ["On 24 measured vertical ionisation energies of transition metals' compounds (d⁰ and d¹⁰ halides and oxides, metallocenes and two carbonyls), ωB97M-V is off by a mean of 0.22 eV (2.3%), which passes the limit of 5% that was set beforehand, as do its trends. It had no case like this one, so this counts as unchecked.", "On 23 measured adiabatic ionisation energies of transition metals' compounds (small oxides, carbonyls, Cp compounds and three monofluorides), ωB97M-V is off by a mean of 0.22 eV (2.9%), which passes the limit of 5% that was set beforehand, as do its trends. It had no case like this one, so this counts as unchecked.", "On 36 measured adiabatic electron affinities of transition metals' compounds (mostly oxides and carbonyls, with only two halides), ωB97M-V is off by a mean of 0.20 eV (9.8%), which passes the limit of 12% that was set beforehand, as do its trends. It had no case like this one, so this counts as unchecked.", "On 14 measured vertical detachment energies (two thirds of them of metal halides' closed-shell anions), ωB97M-V is off by a mean of 0.13 eV (2.7%), but that is too few to judge. It gave no value for 1 more. Its mean signed error is -2.0%, and its largest is 0.22 eV. Its differences between related molecules are 17% off, and 5 of the 5 that are clearly not zero have the right sign. The other methods' mean errors are PBE0-D3(BJ) 11.1% on 14, r²SCAN-D4 15.0% on 14, B2GP-PLYP-D3(BJ) 5.4% on 14, CCSD(T) 1.2% on 14.", "On 16 measured thresholds of dissociative ionisation (of halomethanes, three hydrides and three carbonyls), ωB97M-V is off by a mean of 0.25 eV (2.1%), which passes the limit of 3% that was set beforehand, as do its trends. It had no case like this one, so this counts as unchecked.", "Vertical affinities and the other thresholds have no check of their own."], "check_of_the_search": "120 of these molecules, of up to 25 atoms, were drawn at random and calculated again from other starts, with twice the search. Of 63 main-group ones, 59 kept their ionisation energies and adiabatic affinity within 0.05 eV (about 0.5% of an ionisation energy), and in 1 a value changed by over 0.2 eV or only one search found the ion. Of 57 with a transition metal, 54 kept their ionisation energies and adiabatic affinity within 0.05 eV (about 0.5% of an ionisation energy), and in none a value changed by over 0.2 eV or only one search found the ion.", "check_in_a_second_code": "Psi4 1.11 repeated ωB97M-V's single points for 56 small molecules drawn at random, from its own first guess and with no search for the electronic state. Of 99 adiabatic ionisation energies and affinities, 88 agree within 0.02 eV (about 0.2% of an ionisation energy, or 1% of an affinity), and 9 differ by over 0.1 eV. In 8 of those Psi4's total energies are the higher, as they would be if it stopped in a higher state. The median difference is 0.3 meV. ", "doubts": ["Some of these results are doubtful; see the notes after them."], "ionisation": {"vertical_ionisation_energy": {"eV": {"ωB97M-V": 11.03, "PBE0-D3(BJ)": 10.79, "r²SCAN-D4": 10.26, "B2GP-PLYP-D3(BJ)": 10.98, "CCSD(T)": 10.74}, "agreement": "They agree on its sign, and span 0.77 eV (7% of ωB97M-V's).", "of_which_eV": {"spin–orbit": 0.0}}, "adiabatic_ionisation_energy": {"the_ion_is": "rearranged", "eV": {"ωB97M-V": 10.24, "PBE0-D3(BJ)": 10.25, "r²SCAN-D4": 10.69, "B2GP-PLYP-D3(BJ)": 10.0, "CCSD(T)": 10.58}, "agreement": "They agree on its sign, and span 0.69 eV (7% of ωB97M-V's).", "of_which_eV": {"zero-point": 0.0, "spin–orbit": 0.0}}, "the_ion's_relaxation_from_the_neutral's_structure_in_ωB97M-V_eV": -0.79, "the_orbital_that_is_emptied_in_ωB97M-V": {"percent_on": {"O 2p": 68, "Mn 3d": 25, "Cl 3p": 6}, "rms_radius_Å": 1.3, "without_that_electron_it_is_a": "triplet"}, "notes": ["MnOCl2⁺ has 1 new O–Cl contact at a bonding distance (1.65 Å).", "A spectrum is unlikely to show the adiabatic value, since that form is so unlike the neutral, and a barrier may lie between them.", "In the search's def2-SVP, the lowest form with the neutral's bonds is a triplet 0.7 eV higher, which may not be a minimum."]}, "attachment": {"vertical_electron_affinity": {"eV": {"ωB97M-V": 2.99, "PBE0-D3(BJ)": 2.81, "r²SCAN-D4": 2.47, "B2GP-PLYP-D3(BJ)": 3.3, "CCSD(T)": 2.85}, "agreement": "They agree on its sign, and span 0.83 eV (28% of ωB97M-V's).", "of_which_eV": {"spin–orbit": 0.0}}, "adiabatic_electron_affinity": {"eV": {"ωB97M-V": 3.65, "PBE0-D3(BJ)": 3.41, "r²SCAN-D4": 2.91, "B2GP-PLYP-D3(BJ)": 3.84, "CCSD(T)": 3.39}, "agreement": "They agree on its sign, and span 0.93 eV (25% of ωB97M-V's).", "of_which_eV": {"zero-point": 0.05, "spin–orbit": 0.0}}, "anion's_vertical_detachment_energy": {"eV": {"ωB97M-V": 4.51, "PBE0-D3(BJ)": 4.24, "r²SCAN-D4": 3.86, "B2GP-PLYP-D3(BJ)": 4.51, "CCSD(T)": 4.42}, "agreement": "They agree on its sign, and span 0.65 eV (14% of ωB97M-V's).", "of_which_eV": {"spin–orbit": 0.0}}, "the_ion's_relaxation_from_the_neutral's_structure_in_ωB97M-V_eV": -0.61, "the_extra_electron's_orbital_in_the_relaxed_anion_in_ωB97M-V": {"percent_on": {"Mn 3d": 37, "O 2p": 35, "Cl 3p": 23}, "rms_radius_Å": 1.8, "without_that_electron_it_is_a": "quartet"}}, "breaking": {"a_threshold_is": "The least energy that an electron has to bring, for two parts at rest in their lowest forms. An ion can appear later than that, since no barrier or rate of breaking is calculated, and attachment happens only at the molecule's resonances, which aren't calculated either. A negative threshold means that the step gives out energy. To break a bond into neutrals or an ion pair, an electron usually has to excite the molecule first, which can take several eV more than the energy given. Only the breaks that are listed were calculated, and another, such as one within a ligand or the loss of H2 or HX, may need less.", "breaks": [{"parts": [{"species": "MnCl2", "name": "manganese dichloride", "spins": {"MnCl2": "sextet", "MnCl2⁺": "quintet", "MnCl2⁻": "quintet"}, "in_ωB97M-V_eV": {"adiabatic ionisation energy": 10.76, "adiabatic electron affinity": 1.62}}, {"species": "O", "name": "oxygen atom", "spins": {"O": "triplet", "O⁺": "quartet", "O⁻": "doublet"}, "in_ωB97M-V_eV": {"adiabatic ionisation energy": 13.79, "adiabatic electron affinity": 1.47}}], "thresholds": [{"bond dissociation energy at 0 K": "MnOCl2 → MnCl2 + O", "eV": {"ωB97M-V": 2.14, "PBE0-D3(BJ)": 2.29, "r²SCAN-D4": 3.29, "B2GP-PLYP-D3(BJ)": 1.59, "CCSD(T)": 2.39}, "agreement": "They agree on its sign, and span 1.70 eV (79% of ωB97M-V's).", "of_which_eV": {"zero-point": -0.08, "spin–orbit": 0.0}}, {"dissociative ionisation": "e⁻ + MnOCl2 → MnCl2⁺ + O + 2 e⁻", "eV": {"ωB97M-V": 12.9, "PBE0-D3(BJ)": 12.88, "r²SCAN-D4": 13.53, "B2GP-PLYP-D3(BJ)": 12.55, "CCSD(T)": 13.25}, "agreement": "They agree on its sign, and span 0.98 eV (8% of ωB97M-V's).", "of_which_eV": {"zero-point": -0.08, "spin–orbit": 0.0}, "dissociation_energy_of_MnOCl2⁺_into_these_in_ωB97M-V_eV": 2.66}, {"dissociative ionisation": "e⁻ + MnOCl2 → MnCl2 + O⁺ + 2 e⁻", "eV": {"ωB97M-V": 15.92, "PBE0-D3(BJ)": 16.12, "r²SCAN-D4": 16.98, "B2GP-PLYP-D3(BJ)": 15.24, "CCSD(T)": 15.89}, "agreement": "They agree on its sign, and span 1.74 eV (11% of ωB97M-V's).", "of_which_eV": {"zero-point": -0.08, "spin–orbit": 0.0}, "dissociation_energy_of_MnOCl2⁺_into_these_in_ωB97M-V_eV": 5.69}, {"dissociative attachment": "e⁻ + MnOCl2 → MnCl2⁻ + O", "eV": {"ωB97M-V": 0.52, "PBE0-D3(BJ)": 0.96, "r²SCAN-D4": 1.96, "B2GP-PLYP-D3(BJ)": 0.31, "CCSD(T)": 1.04}, "agreement": "They agree on its sign, and span 1.65 eV (317% of ωB97M-V's).", "of_which_eV": {"zero-point": -0.09, "spin–orbit": 0.0}, "dissociation_energy_of_MnOCl2⁻_into_these_in_ωB97M-V_eV": 4.17}, {"dissociative attachment": "e⁻ + MnOCl2 → MnCl2 + O⁻", "eV": {"ωB97M-V": 0.67, "PBE0-D3(BJ)": 0.92, "r²SCAN-D4": 1.8, "B2GP-PLYP-D3(BJ)": 0.21, "CCSD(T)": 1.0}, "agreement": "They agree on its sign, and span 1.59 eV (237% of ωB97M-V's).", "of_which_eV": {"zero-point": -0.08, "spin–orbit": 0.0}, "dissociation_energy_of_MnOCl2⁻_into_these_in_ωB97M-V_eV": 4.32}, {"ion pair": "e⁻ + MnOCl2 → MnCl2⁺ + O⁻ + e⁻", "eV": {"ωB97M-V": 11.43, "PBE0-D3(BJ)": 11.52, "r²SCAN-D4": 12.04, "B2GP-PLYP-D3(BJ)": 11.18, "CCSD(T)": 11.86}, "agreement": "They agree on its sign, and span 0.86 eV (8% of ωB97M-V's).", "of_which_eV": {"zero-point": -0.08, "spin–orbit": 0.0}}]}, {"parts": [{"species": "MnOCl", "name": "chlorooxomanganese", "spins": {"MnOCl": "quintet", "MnOCl⁺": "sextet", "MnOCl⁻": "sextet"}, "in_ωB97M-V_eV": {"adiabatic ionisation energy, to MnOCl⁺ (rearranged)": 9.89, "adiabatic electron affinity": 2.6}, "notes": ["MnOCl⁺ has 1 new O–Cl contact at a bonding distance (1.70 Å).", "In the search's def2-SVP, the lowest form with the neutral's bonds is a quartet 0.4 eV higher, which may not be a minimum."]}, {"species": "Cl", "name": "chlorine atom", "spins": {"Cl": "doublet", "Cl⁺": "triplet", "Cl⁻": "singlet"}, "in_ωB97M-V_eV": {"adiabatic ionisation energy": 12.99, "adiabatic electron affinity": 3.59}}], "thresholds": [{"bond dissociation energy at 0 K": "MnOCl2 → MnOCl + Cl", "eV": {"ωB97M-V": 2.7, "PBE0-D3(BJ)": 2.83, "r²SCAN-D4": 3.55, "B2GP-PLYP-D3(BJ)": 2.29, "CCSD(T)": 2.94}, "agreement": "They agree on its sign, and span 1.26 eV (47% of ωB97M-V's).", "of_which_eV": {"zero-point": -0.07, "spin–orbit": -0.04}}, {"dissociative ionisation": "e⁻ + MnOCl2 → MnOCl⁺ (rearranged) + Cl + 2 e⁻", "eV": {"ωB97M-V": 12.59, "PBE0-D3(BJ)": 12.79, "r²SCAN-D4": 13.71, "B2GP-PLYP-D3(BJ)": 12.17, "CCSD(T)": 12.91}, "agreement": "They agree on its sign, and span 1.54 eV (12% of ωB97M-V's).", "of_which_eV": {"zero-point": -0.05, "spin–orbit": -0.04}, "dissociation_energy_of_MnOCl2⁺_into_these_in_ωB97M-V_eV": 2.35}, {"dissociative ionisation": "e⁻ + MnOCl2 → MnOCl + Cl⁺ + 2 e⁻", "eV": {"ωB97M-V": 15.68, "PBE0-D3(BJ)": 15.8, "r²SCAN-D4": 16.57, "B2GP-PLYP-D3(BJ)": 15.17, "CCSD(T)": 15.84}, "agreement": "They agree on its sign, and span 1.40 eV (9% of ωB97M-V's).", "of_which_eV": {"zero-point": -0.07, "spin–orbit": -0.01}, "dissociation_energy_of_MnOCl2⁺_into_these_in_ωB97M-V_eV": 5.45}, {"dissociative attachment": "e⁻ + MnOCl2 → MnOCl⁻ + Cl", "eV": {"ωB97M-V": 0.1, "PBE0-D3(BJ)": 0.26, "r²SCAN-D4": 0.84, "B2GP-PLYP-D3(BJ)": -0.53, "CCSD(T)": 0.19}, "agreement": "They disagree on its sign, and span 1.37 eV (1370% of ωB97M-V's).", "of_which_eV": {"zero-point": -0.06, "spin–orbit": -0.04}, "dissociation_energy_of_MnOCl2⁻_into_these_in_ωB97M-V_eV": 3.75}, {"dissociative attachment": "e⁻ + MnOCl2 → MnOCl + Cl⁻", "eV": {"ωB97M-V": -0.89, "PBE0-D3(BJ)": -0.69, "r²SCAN-D4": -0.02, "B2GP-PLYP-D3(BJ)": -1.22, "CCSD(T)": -0.59}, "agreement": "They leave its sign open, as one is within 0.05 eV of zero, and span 1.20 eV (135% of ωB97M-V's).", "of_which_eV": {"zero-point": -0.07, "spin–orbit": 0.0}, "dissociation_energy_of_MnOCl2⁻_into_these_in_ωB97M-V_eV": 2.76}, {"ion pair": "e⁻ + MnOCl2 → MnOCl⁺ (rearranged) + Cl⁻ + e⁻", "eV": {"ωB97M-V": 9.0, "PBE0-D3(BJ)": 9.27, "r²SCAN-D4": 10.14, "B2GP-PLYP-D3(BJ)": 8.66, "CCSD(T)": 9.39}, "agreement": "They agree on its sign, and span 1.48 eV (16% of ωB97M-V's).", "of_which_eV": {"zero-point": -0.05, "spin–orbit": 0.0}}]}], "notes": ["In ωB97M-V the lowest dissociative ionisation here is e⁻ + MnOCl2 → MnOCl⁺ (rearranged) + Cl + 2 e⁻, at 12.59 eV. Another is lower in r²SCAN-D4.", "Of the thresholds given, the lowest whose ion keeps its own bonds is e⁻ + MnOCl2 → MnCl2⁺ + O + 2 e⁻, at 12.90 eV.", "In ωB97M-V the lowest dissociative attachment here is e⁻ + MnOCl2 → MnOCl + Cl⁻, at -0.89 eV. It's the lowest in the other methods too."]}, "structures": [{"species": "MnOCl2", "spin": "quartet", "⟨S²⟩_in_ωB97M-V": 3.93, "spins_relaxed": ["doublet", "quartet"], "starts_relaxed": {"by the learned potential": 34, "by DFT": 10}, "in_ωB97X-D3(BJ)": {"parts": [{"part": "Mn", "count": 1, "Hirshfeld_charge_e": 0.51, "Hirshfeld_spin": 3.02}, {"part": "O", "count": 1, "distances_Å": {"Mn–O": 1.551}, "Hirshfeld_charge_e": -0.21, "Hirshfeld_spin": -0.19}, {"part": "Cl", "count": 2, "distances_Å": {"Mn–Cl": 2.116}, "Hirshfeld_charge_e": -0.15, "Hirshfeld_spin": 0.08}], "angles_degrees": {"Cl–Mn–Cl": [125], "Cl–Mn–O": [117]}, "zero_point_energy_eV": 0.146, "harmonic_wavenumbers_cm⁻¹": "114 119 224 405 517 976", "atoms_Å": "Mn 0.000 0.000 0.000; O -0.367 0.604 -1.381; Cl -1.512 -0.031 1.480; Cl 1.973 -0.723 0.246"}}, {"species": "MnOCl2⁺", "spin": "quintet", "⟨S²⟩_in_ωB97M-V": 6.17, "spins_relaxed": ["singlet", "triplet", "quintet"], "starts_relaxed": {"by the learned potential": 60, "by DFT": 18}, "in_ωB97X-D3(BJ)": {"parts": [{"part": "Mn", "count": 1, "Hirshfeld_charge_e": 0.77, "Hirshfeld_spin": 4.0}, {"part": "O", "count": 1, "distances_Å": {"Mn–O": 1.795}, "Hirshfeld_charge_e": -0.1, "Hirshfeld_spin": -0.09}, {"part": "Cl", "count": 1, "distances_Å": {"Mn–Cl": 2.069}, "Hirshfeld_charge_e": 0.0, "Hirshfeld_spin": 0.13}, {"part": "Cl", "count": 1, "distances_Å": {"Mn–Cl": 2.333}, "Hirshfeld_charge_e": 0.33, "Hirshfeld_spin": -0.04}], "angles_degrees": {"Cl–Mn–Cl": [160], "Cl–Mn–O": [45, 115]}, "zero_point_energy_eV": 0.142, "harmonic_wavenumbers_cm⁻¹": "74 85 246 502 594 792", "atoms_Å": "Mn 0.000 0.000 0.000; O 0.740 1.249 -1.055; Cl -1.919 0.419 0.649; Cl 2.051 0.242 -1.085"}}, {"species": "MnOCl2⁻", "spin": "quintet", "⟨S²⟩_in_ωB97M-V": 6.58, "spins_relaxed": ["singlet", "triplet", "quintet"], "starts_relaxed": {"by the learned potential": 44, "by DFT": 11}, "in_ωB97X-D3(BJ)": {"parts": [{"part": "Mn", "count": 1, "Hirshfeld_charge_e": 0.28, "Hirshfeld_spin": 4.31}, {"part": "O", "count": 1, "distances_Å": {"Mn–O": 1.763}, "Hirshfeld_charge_e": -0.43, "Hirshfeld_spin": -0.53}, {"part": "Cl", "count": 2, "distances_Å": {"Mn–Cl": 2.291}, "Hirshfeld_charge_e": -0.43, "Hirshfeld_spin": 0.11}], "angles_degrees": {"Cl–Mn–Cl": [111], "Cl–Mn–O": [124]}, "zero_point_energy_eV": 0.092, "harmonic_wavenumbers_cm⁻¹": "90 94 145 294 347 514", "atoms_Å": "Mn 0.000 0.000 0.000; O -0.438 0.619 -1.591; Cl -1.433 -0.096 1.785; Cl 2.073 -0.809 0.546"}}], "notes_on_the_results": {"doubts": ["ωB97M-V is 0.52 eV from CCSD(T) for e⁻ + MnOCl2 → MnCl2⁻ + O (and over 0.35 eV for 3 more thresholds), so the main value is unsure.", "CCSD(T) is unsure, since its triples move it by 1.13 eV for e⁻ + MnOCl2 → MnCl2 + O⁺ + 2 e⁻ (and over 0.6 eV for the adiabatic electron affinity and 10 more thresholds).", "The double hybrid lies 0.69 eV outside the other functionals' range for e⁻ + MnOCl2 → MnCl2 + O⁺ + 2 e⁻ (and over 0.6 eV for 1 more threshold). Either side may be wrong, as where one determinant describes a species badly.", "In the reference determinant of CCSD(T), MnOCl2 is a mixture of spins (⟨S²⟩ is 4.33, against 3.75 for a pure quartet), which makes CCSD(T) and B2GP-PLYP-D3(BJ) less sure.", "In ωB97M-V, MnOCl2⁻ is a mixture of spins (⟨S²⟩ is 6.58, against 6.00 for a pure quintet), and no energy is corrected for that.", "In the reference determinant of CCSD(T), MnCl2⁺ is a mixture of spins (⟨S²⟩ is 6.48, against 6.00 for a pure quintet), which makes CCSD(T) and B2GP-PLYP-D3(BJ) less sure.", "In the reference determinant of B2GP-PLYP-D3(BJ), MnCl2⁻ is a mixture of spins (⟨S²⟩ is 6.61, against 6.00 for a pure quintet), which makes B2GP-PLYP-D3(BJ) less sure.", "In ωB97M-V, MnOCl is a mixture of spins (⟨S²⟩ is 6.78, against 6.00 for a pure quintet), and no energy is corrected for that.", "The methods disagree on the spin of MnOCl⁺: the quartet is lower in r²SCAN-D4, by up to 0.55 eV. The relaxed MnOCl⁺ is taken as the sextet in every method.", "In ωB97M-V, MnOCl2⁺ at the neutral's structure is a mixture of spins (⟨S²⟩ is 2.48, against 2.00 for a pure triplet), and no energy is corrected for that.", "In ωB97M-V, MnOCl2 at the anion's structure is a mixture of spins (⟨S²⟩ is 4.63, against 3.75 for a pure quartet), and no energy is corrected for that.", "In r²SCAN-D4 the adiabatic ionisation energy is above the vertical one, by up to 0.44 eV in electronic energy, which a method's own lowest structures and states couldn't give. These are single points on ωB97X-D3(BJ)'s, so at least one of the two values is poor there."]}, "run_times": ["search over shapes, conformers and spins, with the learned potential OrbMol-v2, 2 runs (3 to 4 atoms): 11 to 19 s each on 4 vCPUs (AMD EPYC).", "ωB97X-D3(BJ) relaxations of a neutral species, with its vibrations, and its single points in four functionals and with spin–orbit coupling, and its ions at that structure, its Hartree–Fock orbitals and its dipole in small fields, in PySCF, 5 runs (1 to 4 atoms): 20 to 1,253 s each on 4 vCPUs (AMD EPYC, Intel Xeon).", "CCSD(T) in a quadruple-zeta basis, in PySCF, 6 runs (4 atoms): 313 to 680 s each on 16 vCPUs (AMD EPYC, Intel Xeon).", "search over the ions' shapes, conformers and spins, with the learned potential OrbMol-v2, 3 runs (3 to 4 atoms): 20 to 38 s each on 4 vCPUs (AMD EPYC).", "ωB97X-D3(BJ) relaxations of a cation, with its vibrations, and its single points in four functionals and with spin–orbit coupling, in PySCF, 5 runs (1 to 4 atoms): 7 to 1,052 s each on 4 vCPUs (AMD EPYC, Intel Xeon).", "ωB97X-D3(BJ) relaxations of an anion, with its vibrations, and its single points in four functionals and with spin–orbit coupling, in PySCF, 5 runs (1 to 4 atoms): 10 to 891 s each on 4 vCPUs (AMD EPYC).", "CCSD(T) in a quadruple-zeta basis, in PySCF, 12 runs (3 atoms): 187 to 363 s each on 8 vCPUs (AMD EPYC, Intel Xeon).", "CCSD(T) in a quadruple-zeta basis, in PySCF, 6 runs (1 atoms): 5 to 10 s each on 4 vCPUs (AMD EPYC)."]}